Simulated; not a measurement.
{"formula": "VF3", "space_group": "C2/c", "property": "refractive index and optical absorption", "method": {"name": "r²SCAN+U by independent particles, moved to HSE06's gap, without excitons, local fields, phonons or spin–orbit coupling", "program": "dft", "known_error": "We have no test on magnets, and in our tests on 54 other crystals with direct gaps over 1.2 eV, it missed the refractive index measured below the gap by 3% on average."}, "notes": ["The onsets share the error of HSE06's gap. In our tests on 44 magnetic insulators of 3d metals, HSE06 missed the measured gap, mostly an edge of absorption, by 0.7 eV on average, and was usually too wide.", "The remaining notes are on the crystal's structure and ground state.", "The crystal's structure is within 0.1 Å of space group R-3c.", "In our tests on five chlorides and bromides, the gap in r²SCAN with a U was up to 1.5 eV too narrow. We have tested no fluoride, whose gap may be several eV too narrow.", "r²SCAN+U can choose the wrong magnetic order, or give one to a crystal that really has none.", "With a U, an order of the d orbitals can distort a crystal far more than it really does."], "caution": "Some of these results are doubtful; see the notes after them.", "structure": {"cell": {"a": 8.773, "b": 5.111, "c": 5.329, "beta": 122.66}, "sites": [["V", "4c", 0.25, 0.25, 0], ["F", "4e", 0, 0.6372, 0.25], ["F", "8f", 0.194, 0.0651, 0.2531]], "relaxed_in": "r²SCAN+U (U = 1 eV on V)", "starting_structure": "a measured one from the Crystallography Open Database"}, "values": {"refractive_index_at_long_wavelengths": 1.61, "electronic_permittivity": 2.6, "refractive_index_at_589_nm": 1.65, "refractive_index_at_589_nm_by_polarisation": {"nearly perpendicular to the bc plane": 1.59, "along b": 1.67, "at 4° from c": 1.7}, "birefringence_at_long_wavelengths": 0.08, "birefringence_at_589_nm": 0.116, "abbe_number": 16, "onset_of_direct_absorption_at_1_per_μm_eV": 3.41, "onset_above_band_gap_eV": 0.21, "onset_of_direct_absorption_at_10_per_μm_eV": 3.45, "direct_absorption_at_589_nm_per_μm": 0, "efficiency_of_an_ideal_solar_cell_0.5_μm_thick_by_direct_absorption_percent": 1.6}, "measured": ["Measured on VF3 (R-3c): refractive index 1.544 (at 589 nm, greatest principal value).", "Measured on VF3 (R-3c): refractive index 1.536 (at 589 nm, in the basal plane).", "Measured on VF3 (R-3c): refractive index 1.536 (at 589 nm, middle principal value).", "Measured on VF3 (R-3c): refractive index 1.544 (at 589 nm, along c)."], "ground_state": {"method": "r²SCAN+U", "program": "dft", "energy_above_hull_meV_per_atom": 0, "magnetic_order": "antiferromagnetic"}, "notes_on_the_results": {"notes": ["Every transition is moved up by 1.71 eV, which makes the least direct gap 3.22 eV, as in HSE06. That is also its band gap, to within 0.02 eV.", "The transition across r²SCAN+U's least direct gap is forbidden or nearly so: its Kane energy 2|p|²/m is under 0.01 eV. No transition at that point up to 3.0 eV higher has a mean Kane energy of 1 eV.", "Some polarisation reaches 1 per μm at 3.41 eV, and each has done so by 4.68 eV. But they don't all reach it at once until 4.87 eV.", "Up to 10 eV, the mean ε₂, smoothed, has 5 peaks, of which the lowest in energy and the most prominent are 2.5 at 3.6 eV, 0.52 at 5.6 eV, 1.9 at 7.3 eV and 1.6 at 8.6 eV.", "The shift exceeds the gap that it corrects, so the strength of the absorption near the edge is uncertain. Where that absorption is strong, the index is uncertain too, even at long wavelengths. In a magnet one shift for all transitions is crude, and those within an ion's own shell, which colour many such crystals, are missing.", "The remaining notes are on the crystal's structure and ground state.", "The crystal's relaxation began in space group R-3c with 8 atoms in the primitive cell, and didn't keep that symmetry."]}, "run_times": {"this_property": ["HSE06 single point (16 atoms, 32 k-points, spin-polarised): 3.7 min on 16 vCPUs (AMD EPYC).", "r²SCAN+U single point with independent-particle optics, 2 runs (16 atoms, 256 k-points, spin-polarised): 20 s (1 k-point for the optics, 43 empty bands) and 18 min (66 empty bands) on 16 vCPUs.", "Together these used 5.9 vCPU-hours."]}}